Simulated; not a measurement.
{"formula": "TiGeO4", "space_group": "P2_1/c", "property": "phonon spectrum", "method": {"name": "harmonic phonons by finite displacements in r²SCAN", "program": "The DFT code for the forces and phonopy 4.13 for the interpolation, with our own scripts for the force constants and sums", "known_error": "In our tests of r²SCAN on insulators without moments, the highest optical frequency at Γ, without any longitudinal shift, was typically 1.3% from the measured one (91 crystals) and the entropy at 298 K 1.2% (62), with nine in ten within about 6 and 4%, but one soft polar mode was 30% too low."}, "notes": ["The force constants are from frozen waves at 8 distinct wavevectors, on a superlattice that is at least 8 Å across.", "The LO–TO splitting is from Born charges and ε∞ found by perturbation theory with r²SCAN.", "On a superlattice under 10 Å across the displacements may be off by 5% or more, since it has few of the long waves on which they rest.", "The sums over the modes are given whether or not the crystal survives to each temperature, and leave out anharmonicity and thermal expansion.", "An instability between the calculated wavevectors could be missed, as could a weak one to a uniform strain.", "The Debye temperature is that of a Debye spectrum with the same mean frequency, and can lie far from the usual one, which rests on the sound waves.", "The dispersion's lines are in the reciprocal axes of the conventional cell, and run from Γ up to the wave that doubles the primitive cell. A point with * is interpolated, which is least sure for the lowest branches, and can make a real mode imaginary. At ζ = 0 the longitudinal modes have their shift for that direction. On a superlattice under 10 Å across, a low mode with * can be off by half or more, as one was in our test of HfVGe.", "Wavevectors q are in the reciprocal axes of the conventional cell.", "The remaining notes are on the crystal's structure and ground state.", "The gap in r²SCAN is typically 20 to 30% too narrow, by our tests."], "structure": {"cell": {"a": 5.373, "b": 4.492, "c": 5.347, "beta": 113.47}, "sites": [["Ti", "2a", 0, 0, 0], ["Ge", "2d", 0.5, 0, 0.5], ["O", "4e", 0.1603, 0.1864, 0.3554], ["O", "4e", 0.3534, 0.7023, 0.6571]], "relaxed_in": "r²SCAN", "starting_structure": "a calculated one from the Alexandria database"}, "values": {"has_imaginary_modes": false, "highest_frequency_cm-1": 824, "optical_frequencies_at_gamma_cm-1": [67, 67, 126, 152, 158, 191, 236, 262, 309, 315, 322, 325, 357, 360, 372, 446, 459, 463, 466, 468, 489, 496, 530, 532, 544, 570, 573, 621, 661, 675, 684, 691, 822], "frequencies_at_zone_boundary_cm-1": {"q = (1/2, 1/2, 1/2)": [42, 42, 121, 121, 143, 143, 179, 179, 281, 281, 311, 311, 317, 317, 340, 340, 363, 363, 445, 445, 471, 471, 477, 477, 497, 497, 552, 552, 580, 580, 671, 671, 687, 687, 791, 791], "q = (0, 1/2, 1/2)": [71, 71, 165, 165, 214, 214, 235, 235, 296, 296, 300, 300, 321, 321, 329, 329, 373, 373, 375, 375, 424, 424, 470, 470, 503, 503, 565, 565, 570, 570, 632, 632, 745, 745, 786, 786], "q = (1/2, 0, 0)": [79, 87, 133, 152, 192, 242, 245, 245, 265, 266, 269, 290, 300, 314, 326, 330, 333, 376, 397, 415, 427, 439, 459, 469, 533, 542, 555, 571, 576, 599, 629, 679, 742, 744, 763, 800], "q = (0, 0, 1/2)": [113, 113, 141, 141, 224, 224, 244, 244, 285, 285, 299, 299, 314, 314, 333, 333, 362, 362, 405, 405, 436, 436, 487, 487, 517, 517, 556, 556, 609, 609, 645, 645, 734, 734, 789, 789], "q = (0, 1/2, 0)": [113, 113, 144, 144, 195, 195, 243, 243, 271, 271, 296, 296, 312, 312, 320, 320, 409, 409, 421, 421, 431, 431, 491, 491, 500, 500, 523, 523, 579, 579, 604, 604, 742, 742, 815, 815], "q = (1/2, 1/2, 0)": [119, 119, 160, 160, 206, 206, 237, 237, 295, 295, 297, 297, 335, 335, 344, 344, 376, 376, 382, 382, 436, 436, 468, 468, 502, 502, 564, 564, 589, 589, 614, 614, 744, 744, 785, 785], "q = (1/2, 0, 1/2)": [127, 127, 152, 152, 197, 197, 243, 243, 271, 271, 311, 311, 335, 335, 347, 347, 397, 397, 415, 415, 424, 424, 505, 505, 514, 514, 538, 538, 594, 594, 628, 628, 718, 718, 814, 814]}, "dispersion_cm-1": {"(ζ, 0, 0)": {"ζ = 0": [0, 0, 0, 67, 82, 126, 158, 166, 191, 249, 262, 309, 315, 322, 325, 357, 361, 444, 459, 463, 466, 468, 489, 496, 521, 530, 544, 555, 570, 621, 661, 671, 684, 691, 792, 822], "ζ = 1/4*": [66, 73, 100, 115, 159, 172, 175, 203, 228, 250, 265, 286, 314, 329, 333, 346, 360, 396, 434, 447, 454, 463, 470, 474, 528, 544, 548, 549, 574, 612, 645, 674, 713, 715, 783, 814], "ζ = 1/2": [79, 87, 133, 152, 192, 242, 245, 245, 265, 266, 269, 290, 300, 314, 326, 330, 333, 376, 397, 415, 427, 439, 459, 469, 533, 542, 555, 571, 576, 599, 629, 679, 742, 744, 763, 800]}, "(0, ζ, 0)": {"ζ = 0": [0, 0, 0, 67, 114, 152, 158, 166, 195, 236, 309, 314, 322, 325, 355, 360, 372, 433, 446, 459, 466, 468, 470, 489, 496, 532, 539, 558, 573, 621, 660, 675, 684, 691, 802, 822], "ζ = 1/4*": [87, 105, 118, 120, 141, 167, 193, 205, 226, 248, 288, 296, 317, 325, 348, 351, 386, 425, 431, 447, 447, 459, 476, 484, 490, 535, 540, 556, 577, 578, 611, 633, 726, 727, 806, 821], "ζ = 1/2": [113, 113, 144, 144, 195, 195, 243, 243, 271, 271, 296, 296, 312, 312, 320, 320, 409, 409, 421, 421, 431, 431, 491, 491, 500, 500, 523, 523, 579, 579, 604, 604, 742, 742, 815, 815]}, "(0, 0, ζ)": {"ζ = 0": [0, 0, 0, 67, 109, 126, 158, 182, 191, 262, 263, 315, 317, 322, 325, 357, 363, 446, 459, 463, 466, 468, 489, 496, 515, 530, 544, 570, 573, 621, 661, 674, 684, 691, 791, 822], "ζ = 1/4*": [76, 80, 127, 140, 156, 182, 183, 208, 215, 272, 283, 291, 316, 332, 342, 342, 359, 417, 418, 447, 451, 467, 475, 497, 518, 524, 554, 560, 574, 628, 651, 655, 706, 721, 783, 815], "ζ = 1/2": [113, 113, 141, 141, 224, 224, 244, 244, 285, 285, 299, 299, 314, 314, 333, 333, 362, 362, 405, 405, 436, 436, 487, 487, 517, 517, 556, 556, 609, 609, 645, 645, 734, 734, 789, 789]}}, "density_of_states": {"bin_width_cm-1": 50, "percent_of_modes": [0, 2, 7, 6, 7, 8, 12, 7, 9, 8, 7, 7, 5, 2, 5, 3, 2]}, "mean_frequency_cm-1": 411, "mean_frequency_by_element_cm-1": {"Ti": 285, "Ge": 262, "O": 481}, "debye_temperature_of_the_mean_frequency_K": 789, "widest_gap_cm-1": 0, "zero_point_energy_meV_per_atom": 76.5, "vibrational_free_energy_meV_per_atom": {"50 K": 76, "100 K": 76, "200 K": 70, "298 K": 57, "600 K": -16, "1000 K": -166}, "vibrational_entropy_J_per_K_mol_atoms": {"50 K": 0.6, "100 K": 2.8, "200 K": 9.2, "298 K": 15.4, "600 K": 29.8, "1000 K": 41.8}, "isochoric_heat_capacity_J_per_K_mol_atoms": {"50 K": 1.5, "100 K": 5.5, "200 K": 13.3, "298 K": 17.8, "600 K": 22.7, "1000 K": 24.1}, "isochoric_specific_heat_at_298_K_J_per_g_K": 0.58, "mean_on_site_force_constant_N_per_m": {"Ti": 304, "Ge": 374, "O": 246}, "rms_displacement_along_one_axis_at_298_K_Å": {"Ti": 0.076, "Ge": 0.057, "O": 0.066}, "rms_displacement_along_one_axis_at_0_K_Å": {"Ti": 0.042, "Ge": 0.034, "O": 0.051}, "rms_displacement_by_axis_at_298_K_Å": {"Ti": {"a": 0.075, "b": 0.083, "c": 0.079}, "Ge": {"a": 0.056, "b": 0.061, "c": 0.059}, "O": {"a": 0.066, "b": 0.069, "c": 0.066}}}, "ground_state": {"method": "r²SCAN", "program": "dft", "energy_above_hull_meV_per_atom": 46, "magnetic_order": "none"}, "notes_on_the_results": {"notes": ["The optical frequencies at Γ are without the shift of the longitudinal modes, which takes none above the highest.", "The zone's boundary is listed only where a wave doubles the cell. The softest mode there has 89% of its kinetic energy on Ti. Ti moves furthest.", "The spectrum has no gap wider than 6 cm⁻¹."]}, "run_times": {"this_property": ["r²SCAN single point (12 atoms, 240 k-points): 18 s on 4 vCPUs (AMD EPYC).", "r²SCAN single point, 91 runs: from 8 s (12 atoms, 240 k-points) to 31 s (24 atoms, 120 k-points) on 16 vCPUs (AMD EPYC), summing to 27 min.", "r²SCAN DFPT permittivity and Born charges with their ground state (12 atoms, 120 k-points, further k-points of its own for the field's response): 22 s on 16 vCPUs (AMD EPYC).", "phonopy, phonon spectrum and thermal properties from given force constants (12 atoms): 4 s on 4 vCPUs (AMD EPYC).", "phonopy, phonon density of states from given force constants (12 atoms): 3 s on 4 vCPUs (AMD EPYC).", "phonopy, phonon dispersion from given force constants (12 atoms): 1 s on 4 vCPUs (AMD EPYC).", "Together these used 7.4 vCPU-hours."]}}